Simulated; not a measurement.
{"material": "amorphous As₁₄Te₈₆", "family": "selector and phase-change alloys", "design": {"base": "Te", "second": "As", "second_percent": 14, "third": null, "third_percent": 0, "fourth": null, "fourth_percent": 0}, "nominal_atomic_percent": {"As": 14.0, "Te": 86.0}, "method": "One cell of this glass. A learned potential (a NEP) made a melt of about 100 atoms at 1400 K. The DFT code then cooled it on r²SCAN+rVV10's own forces, from 1200 to 300 K at 14 K/ps under 0.3 GPa, at Γ, with large-core PAW datasets, a cutoff of 300 eV, a smearing of 0.15 eV, steps of 12 fs and a loose convergence of the electrons. It then relaxed the atoms and the volume at 0 K, with its usual datasets. One cell's values scatter about the glass's. The load was chosen to bring six trial glasses near their measured densities when a learned potential cooled them. So fast a quench leaves more disorder than a real glass has, and the composition may really crystallise or unmix. The DFT code calculated the cells in r²SCAN+rVV10 at Γ, without spin. A cell counts as relaxed if no force is over 0.15 eV/Å. A learned potential proposes how the ions follow a strain or a field, and directions in which it slides are pinned. That can leave one cell's modulus a fifth too high. The moduli are Voigt's averages, an upper bound. Neighbours are counted within 0.4 Å of the sum of their covalent radii but not across four-membered rings, and their means are over the atoms. The mean bond length averages each kind of bond's median. The formation energy is from the elements' crystals, in the same build and at the same cutoff but on their own k-meshes, with no correction. The electrons' responses are plain r²SCAN's. ε∞ and the Born charges are by perturbation theory, on a shifted 2×2×2 mesh. The spectrum is the DFT code's, of independent electrons on a 2×2×2 mesh, with the empty bands raised by HSE06's shift. Tauc's line is fitted where α is 100,000 to 400,000 per cm. The index is at 1550 nm, from that spectrum alone. The index leaves out the defects' absorption, below the Tauc gap or under 0.25 eV in r²SCAN. From that cut up to the foot of the range of Tauc's fit, or to 0.2 eV above the cut if that is higher, ε₂ is capped by a curve of Tauc's form, (1 − cut/E)², which is scaled to meet the spectrum there, so that ε₂ falls to zero with no step. That shape is a choice. The cut, and the share of ε₂ that the cap keeps, are the whole glass's. A nearly gapless cell's index can be a fifth from the others'. The gap between a cell's HSE06 levels is left out where its gap at Γ in r²SCAN+rVV10 is under 0.25 eV, as such a cell may have a lower state with spin.", "check_against_measurements": "None of these values has been checked against measurements.", "atoms_in_the_cell": {"As": 14, "Te": 86}, "density_g_per_cm3": 5.589, "youngs_modulus_gpa": null, "mean_coordination": 2.28, "mean_bond_length_angstrom": 2.77, "formation_energy_ev_per_atom": 0.115, "refractive_index": 4.522, "tauc_gap_ev": 0.685, "bulk_modulus_gpa": null, "shear_modulus_gpa": null, "hse06_gap_between_levels_at_gamma_ev": null, "failures": ["It gave no response to a field. Its gap in r²SCAN is under 0.25 eV, at Γ or on a 2×2×2 mesh, which is too narrow for a response to a field."], "structure_relaxed_by_dft": {"cubic_cell_side_angstrom": 15.286, "positions_angstrom": {"As": [[11.734, 1.396, 13.914], [3.207, 12.641, 4.026], [0.158, 0.141, 12.689], [8.152, 13.555, 2.94], [7.147, 3.194, 9.512], [13.918, 1.06, 2.205], [12.599, 3.449, 5.866], [8.675, 10.546, 14.964], [12.703, 7.177, 4.65], [4.874, 5.688, 2.901], [5.935, 14.438, 2.174], [13.379, 7.02, 10.773], [2.526, 6.772, 13.295], [8.934, 9.787, 12.599]], "Te": [[10.013, 12.389, 9.269], [10.826, 9.47, 8.099], [0.457, 2.106, 0.629], [5.126, 1.839, 12.618], [5.055, 10.859, 9.248], [15.249, 3.794, 5.779], [13.789, 10.318, 9.065], [0.676, 13.647, 10.785], [10.836, 7.434, 10.067], [12.342, 3.196, 2.226], [7.372, 3.668, 5.406], [6.164, 11.027, 14.266], [8.098, 9.03, 7.365], [3.954, 8.369, 14.902], [14.715, 7.081, 8.493], [7.629, 13.23, 5.474], [2.937, 14.306, 14.114], [3.176, 2.164, 4.022], [6.718, 1.306, 7.736], [10.879, 11.33, 3.223], [9.748, 0.452, 2.916], [12.612, 15.144, 6.327], [10.165, 5.874, 14.002], [2.596, 4.513, 2.597], [10.267, 12.15, 5.852], [4.41, 10.686, 5.231], [11.524, 9.421, 12.582], [3.651, 14.937, 9.698], [13.93, 8.814, 2.049], [4.936, 4.587, 9.715], [9.512, 1.68, 5.321], [13.156, 4.369, 11.097], [3.306, 7.882, 2.201], [2.768, 9.667, 7.268], [6.876, 14.794, 9.893], [11.883, 11.251, 14.729], [7.883, 2.422, 12.687], [0.874, 3.765, 10.233], [6.61, 13.375, 12.875], [4.308, 3.242, 14.946], [8.041, 7.317, 12.952], [0.594, 5.789, 14.739], [14.673, 12.117, 12.723], [15.09, 12.636, 1.643], [11.016, 6.565, 2.748], [13.205, 12.896, 3.762], [8.686, 4.672, 7.985], [0.831, 12.491, 6.811], [13.156, 1.0, 11.697], [14.816, 5.771, 3.793], [1.818, 2.173, 12.232], [8.768, 14.052, 14.757], [4.899, 14.694, 4.621], [12.413, 2.017, 8.054], [0.898, 10.33, 2.717], [5.031, 8.417, 10.774], [1.339, 7.74, 5.499], [13.742, 11.067, 6.267], [10.821, 13.293, 13.063], [1.648, 11.886, 14.474], [3.359, 1.709, 7.73], [6.103, 5.269, 15.06], [4.801, 12.012, 1.965], [8.565, 1.686, 15.28], [2.08, 7.506, 9.708], [10.345, 4.238, 11.785], [12.827, 3.671, 14.83], [4.001, 13.238, 7.53], [9.201, 7.588, 4.86], [0.538, 1.703, 8.192], [7.997, 9.624, 3.38], [14.181, 7.962, 14.739], [6.005, 2.724, 2.983], [5.261, 6.34, 5.51], [2.541, 0.414, 1.336], [12.657, 14.924, 0.382], [8.054, 4.221, 1.495], [9.667, 15.021, 10.301], [2.832, 5.649, 6.593], [6.589, 6.828, 8.989], [11.857, 5.811, 6.756], [12.746, 12.793, 9.924], [1.264, 8.714, 12.052], [7.907, 8.323, 0.849], [4.131, 12.227, 11.457], [0.089, 15.043, 5.773]]}}, "notes_on_the_results": {"why_null": "Values of hse06_gap_between_levels_at_gamma_ev that aren't known to be sound are left out. Values of youngs_modulus_gpa, bulk_modulus_gpa and shear_modulus_gpa that aren't known to be sound are left out."}, "run_times": ["melt and quench on a learned NEP in LAMMPS, and an anneal on PET-MAD-S 1.6, of which only 4 hot melts are used here, 6 runs (100 atoms): 913 to 1,168 s each on 4 vCPUs (AMD EPYC).", "r²SCAN+rVV10 dynamics in the DFT code, for one of a quench's four stages, 16 runs (100 atoms): 2,029 to 7,372 s each on 16 vCPUs (AMD EPYC, Intel Xeon).", "r²SCAN+rVV10 relaxation, 4 runs (100 atoms): 326 to 772 s each on 8 vCPUs (AMD EPYC, Intel Xeon).", "r²SCAN+rVV10 elastic constants in the DFT code, with the ions' moves proposed by the learned potential PET-MAD-S 1.6, 4 runs (100 atoms): 251 to 743 s each on 16 vCPUs (AMD EPYC, Intel Xeon).", "r²SCAN optical spectrum and HSE06 levels in the DFT code, 4 runs (100 atoms): 191 to 343 s each on 16 vCPUs (AMD EPYC, Intel Xeon).", "r²SCAN response to a field in the DFT code, 3 runs (100 atoms): 546 to 3,502 s each on 16 vCPUs (AMD EPYC, Intel Xeon).", "r²SCAN+rVV10 force constants in the DFT code, along moves proposed by the learned potential PET-MAD-S 1.6, 3 runs (100 atoms): 147 to 255 s each on 16 vCPUs (AMD EPYC)."]}